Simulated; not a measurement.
{"formula": "Sr5O(AsO4)3", "space_group": "P6_3/m", "property": "electric field gradients and quadrupole couplings", "method": {"name": "r²SCAN", "program": "dft", "known_error": "In our tests on 74 crystals, none a known magnet or with a U, 83 quadrupole couplings lay typically 10% from the measured ones, but small ones can be far off, and in four salts with nearly degenerate d orbitals Fe's Mössbauer splittings were mostly 1.6 to 3 times too large."}, "notes": ["The gradients are for atoms at rest. Vzz is the tensor's principal value of largest size. A coupling is the size of eQVzz/h, for the isotope's tabulated quadrupole moment Q (Stone, IAEA, INDC(NDS)-0833, 2021). A site's number counts its element's sites in the structure's order.", "The gradients are those of the magnetic state, whose order, uneven filling of the orbitals or slight distortion can give a site a gradient or an asymmetry that the structure's symmetry forbids. Where it makes a site's atoms differ, the largest is given. An NQR line leaves out the hyperfine field of that order, which would split it.", "The remaining notes are on the crystal's structure and ground state.", "Where the moments lie on non-metals, the gap in r²SCAN can be far narrower than a hybrid functional's.", "r²SCAN can choose the wrong magnetic order, or give one to a crystal that really has none."], "values": {"sites": {"Sr1": {"Vzz_1e21_V_per_m2": -4.98, "asymmetry": 0.0, "isotope": "87Sr", "quadrupole_coupling_size_MHz": 36.8, "highest_NQR_line_MHz": 6.13}, "Sr2": {"Vzz_1e21_V_per_m2": 3.96, "asymmetry": 0.44, "isotope": "87Sr", "quadrupole_coupling_size_MHz": 29.2, "highest_NQR_line_MHz": 4.79}, "As": {"Vzz_1e21_V_per_m2": 0.92, "asymmetry": 0.0, "Vzz_axis": "at right angles to c (towards a neighbouring O)", "isotope": "75As", "quadrupole_coupling_size_MHz": 6.88, "highest_NQR_line_MHz": 3.44}, "O1": {"Vzz_1e21_V_per_m2": 27.9, "asymmetry": 0.0, "isotope": "17O", "quadrupole_coupling_size_MHz": 17.2, "highest_NQR_line_MHz": 5.17}, "O2": {"Vzz_1e21_V_per_m2": 12.2, "asymmetry": 0.11, "isotope": "17O", "quadrupole_coupling_size_MHz": 7.58, "highest_NQR_line_MHz": 2.27}, "O3": {"Vzz_1e21_V_per_m2": 11.5, "asymmetry": 0.0, "isotope": "17O", "quadrupole_coupling_size_MHz": 7.14, "highest_NQR_line_MHz": 2.14}, "O4": {"Vzz_1e21_V_per_m2": 11.8, "asymmetry": 0.13, "isotope": "17O", "quadrupole_coupling_size_MHz": 7.32, "highest_NQR_line_MHz": 2.19}}}, "structure": {"cell": {"a": 10.063, "c": 7.419}, "sites": [["Sr", "4f", "1/3", "2/3", 0.001], ["Sr", "6h", 0.0101, 0.2562, 0.25], ["As", "6h", 0.4, 0.3672, 0.25], ["O", "2a", 0, 0, 0.25], ["O", "6h", 0.1595, 0.6746, 0.25], ["O", "6h", 0.5327, 0.1272, 0.25], ["O", "12i", 0.0934, 0.3454, 0.5668]], "relaxed_in": "r²SCAN", "starting_structure": "a calculated one from the Alexandria database"}, "ground_state": {"method": "r²SCAN", "program": "dft", "energy_above_hull_meV_per_atom": 21, "magnetic_order": "antiferromagnetic"}, "notes_on_the_results": {"notes": ["Among the atoms of As, Vzz lies along 3 different directions.", "By Löwdin's projections, As's p orbital along the axis of Vzz holds 0.68 electrons, and the two across it 0.67 each on average. These counts move charge from anions to cations, so they compare only between sites with like neighbours, and to about 0.03 electron. In our tests an imbalance of under 0.2 electron followed the gradient poorly."]}, "run_times": {"this_property": ["r²SCAN single point with electric field gradients (42 atoms, 80 k-points, spin-polarised): 44 s on 16 vCPUs (AMD EPYC).", "r²SCAN single point (42 atoms, 80 k-points, spin-polarised): 59 s on 16 vCPUs (AMD EPYC).", "Together these used 27 vCPU-minutes."]}}